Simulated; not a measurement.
{"formula": "Fr3Lu(PO4)2", "space_group": "P-3m1", "property": "refractive index and optical absorption", "method": {"name": "r²SCAN by independent particles, moved to HSE06's gap, without excitons, local fields, phonons or spin–orbit coupling", "program": "dft", "known_error": "In our tests on 54 crystals with direct gaps over 1.2 eV, it missed the refractive index measured below the gap by 3% on average, while Abbe numbers were about a quarter too high, and absorption near the edge was often only half the measured."}, "notes": ["r²SCAN puts lutetium's filled 4f level too high, so it may form the valence top here or mix into it, where a real crystal's doesn't.", "The onsets share the error of HSE06's gap. In our tests on 19 crystals other than halides to which it gave over 6 eV, HSE06 missed the measured gap, mostly an edge of absorption, by 0.65 eV on average, and was usually too narrow.", "The remaining notes are on the crystal's structure and ground state.", "Nearly all the compounds of Fr from which the hull is built are copies of like elements' compounds, so a missing competing phase is likelier than usual.", "The gap in r²SCAN is typically 20 to 30% too narrow, by our tests."], "values": {"refractive_index_at_long_wavelengths": 1.73, "electronic_permittivity": 3.01, "refractive_index_at_589_nm": 1.75, "refractive_index_at_589_nm_by_polarisation": {"across c": 1.76, "along c": 1.73}, "birefringence_at_long_wavelengths": 0.032, "birefringence_at_589_nm": 0.034, "abbe_number": 62, "onset_of_direct_absorption_at_1_per_μm_eV": 7.15, "onset_above_band_gap_eV": 1.07, "onset_of_direct_absorption_at_10_per_μm_eV": 7.37, "direct_absorption_at_589_nm_per_μm": 0, "efficiency_of_an_ideal_solar_cell_0.5_μm_thick_by_direct_absorption_percent": 0.0}, "structure": {"cell": {"a": 5.768, "c": 8.76}, "sites": [["Fr", "1a", 0, 0, 0], ["Fr", "2d", "1/3", "2/3", 0.2264], ["Lu", "1b", 0, 0, 0.5], ["P", "2d", "1/3", "2/3", 0.6967], ["O", "2d", "1/3", "2/3", 0.8714], ["O", "6i", 0.1865, 0.8135, 0.6382]], "relaxed_in": "r²SCAN", "starting_structure": "a guess, made by putting other elements into a known structure and scaling its cell"}, "ground_state": {"method": "r²SCAN", "program": "dft", "energy_above_hull_meV_per_atom": 0, "magnetic_order": "none"}, "notes_on_the_results": {"notes": ["Every transition is moved up by 0.91 eV, which makes the least direct gap 6.22 eV, as in HSE06. The band gap in HSE06 is 6.08 eV, and without phonons nothing is absorbed between the two.", "The transition across r²SCAN's least direct gap, at Γ, is forbidden or nearly so: its Kane energy 2|p|²/m is under 0.01 eV. The first transition at that point whose mean Kane energy is 1 eV or more lies 0.98 eV higher.", "Direct absorption that is under 1 per μm, but can still matter in a thick piece, begins at the least direct gap of 6.22 eV.", "The polarisations' onsets lie close together: their spread, from where one reaches 1 per μm to where all do, is 0.05 eV.", "Up to 13 eV, the mean ε₂, smoothed by 0.1 eV, has peaks of 2.7 at 8.4 eV and 3.1 at 9.7 eV."]}, "run_times": {"this_property": ["HSE06 single point with band energies (14 atoms, 36 k-points, bands at 4 k-points): 26 s on 16 vCPUs (Intel Xeon).", "r²SCAN single point with independent-particle optics, 2 runs (14 atoms, 100 k-points): 14 s (1 k-point for the optics, 36 empty bands) and 9.2 min (56 empty bands, k·p interpolation between the k-points) on 4 vCPUs.", "Together these used 45 vCPU-minutes."]}}